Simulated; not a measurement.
{"formula": "NiGe2", "space_group": "Cmce", "property": "optical response and colour of a metal", "method": {"name": "r²SCAN", "program": "dft", "known_error": "In our tests on 21 metals, its reflectance near 633 nm missed the measured one by 4 percentage points in the median, but by 19 to 28 in copper, TiN and AuAl₂, and in an earlier test by 38 in VN."}, "notes": ["The spectrum is that of independent particles, without local fields or spin–orbit coupling. The free electrons' damping isn't calculated, but taken as 0.1 eV. The transitions between bands are smeared by 0.1 eV, and their lifetimes, which would smooth peaks and dips, are left out.", "A reflectance is a flat surface's at normal incidence, and the colour is that of its mirror reflection in daylight. They and ε are means over polarisations. The film is free-standing and has that mean ε, and the sunlight is AM1.5G. The sphere is far smaller than the wavelength, and a value for a range is a mean over photon energy. The dip is the lowest clear local minimum from 390 to 750 nm, and its place is only rough.", "The lowest plasmon is taken as the first energy at which ε₁ rises through zero with an ε₂ under 2, or under 5 if that zero is sharp. The strongest peak of energy loss can lie far higher. Over 8 eV ε₁ often grazes zero, so the plasmon can be many eV wide, and another zero could have counted. Its energy hasn't been tested against measurement.", "The remaining notes are on the crystal's structure and ground state.", "A real form can lie above another if it is made at high pressure or temperature. DFT can also misrank two forms, as r²SCAN puts rutile above anatase, and hcp Co above bcc."], "values": {"unscreened_plasma_energy_of_free_electrons_eV": 5.27, "least_unscreened_plasma_energy_over_polarisations_eV": 3.83, "polarisation_of_plasmon_and_onset": "along c", "lowest_plasmon_eV": 18.43, "interband_onset_eV": null, "reflectance_percent": {"450 nm": 58, "550 nm": 58, "633 nm": 55, "650 nm": 55}, "permittivity_at_633_nm": {"ε1": 7.3, "ε2": 27}, "dip_in_reflectance": {"wavelength_nm": 720, "reflectance_percent": 54}, "interband_ε2": {"0.5 eV": 61, "0.75 eV": 39, "1 eV": 33, "1.25 eV": 27, "1.5 eV": 23, "2 eV": 27, "3 eV": 20, "5 eV": 12}, "colour_CIELAB": {"L*": 80, "a*": -2, "b*": 0, "C*": 2}, "sunlight_absorbed_by_an_opaque_piece_percent": 39, "daylight_through_a_10_nm_film_percent": 15, "width_of_hyperbolic_range_eV": 0.0, "absorption_of_a_small_sphere_in_water_um2_per_um3": {"400 to 700 nm": 10, "700 to 1350 nm": 4.9}, "mean_interband_ε2_from_800_to_2500_nm": 34}, "structure": {"cell": {"a": 10.785, "b": 5.743, "c": 5.737}, "sites": [["Ni", "8d", 0.1156, 0, 0], ["Ge", "8e", 0.25, 0.2443, 0.25], ["Ge", "8f", 0, 0.1546, 0.3434]], "relaxed_in": "r²SCAN", "starting_structure": "a calculated one from the Materials Project"}, "ground_state": {"method": "r²SCAN", "program": "dft", "energy_above_hull_meV_per_atom": 89, "magnetic_order": "none"}, "notes_on_the_results": {"notes": ["The free electrons' plasma energy is 5.27 eV (3.8 along a, 5.8 along b and 5.9 along c). The plasmon is given for light polarised along c, where the crystal conducts best. That polarisation's ε₁ first rises through zero at 1.54 eV, but with an ε₂ of 27 that is too damped to count as a plasmon. The lowest zero that is sharp, or has little loss, is the plasmon at 18.43 eV.", "Up to 8 eV, the mean ε₂ of the transitions between bands has a local peak of 29 at 2.2 eV. For light polarised along c, the ε₂ of the transitions between bands is already over 1 at 0.3 eV, the lowest energy that is looked at, so no onset is given. A clear window, in which it stays under 1 just above the plasmon, is looked for only where the plasmon lies under 5 eV.", "At 633 nm, depending on the polarisation, it reflects 54% along a, 55% along b and 57% along c, a contrast of 3 points.", "The absorption of a small sphere of it in water has no strong, clear peak between 0.5 and 5 eV, but rises to 41 μm² per μm³ by 5 eV. The sphere's plasmon needs ε₁ near −3.5 and a small ε₂.", "From 2.34 eV to 3.84 eV, ε₁ is negative for one polarisation and positive for another, and that is the widest of several such stretches. But to count as hyperbolic it has to be larger in size than ε₂ in both, and no such range is 0.05 eV wide. Within that stretch it comes nearest at 3.60 eV, where ε is 3.5 + 23i along a, −2.3 + 19i along b and −2.8 + 19i along c.", "The remaining notes are on the crystal's structure and ground state.", "Another structure of this formula, one built by analogy with a form of NiSi₂, in space group Fm-3m, lies 26 meV per atom below the crystal."]}, "run_times": {"this_property": ["r²SCAN single point with independent-particle optics (12 atoms, 320 k-points, 75 empty bands): 61 min on 4 vCPUs (AMD EPYC)."]}}